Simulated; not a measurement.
{"formula": "Sr2Pd3In2", "space_group": "C2/m", "property": "plasma frequency and Fermi velocity", "method": {"name": "r²SCAN", "program": "The DFT code and BoltzTraP2 26.3.1", "known_error": "In our tests on 28 metals, its plasma frequencies missed the measured ones by 13% in the median and were mostly too high, most of all in the magnets Fe and FeSn, at 1.7 and 2.6 times the measured."}, "notes": ["BoltzTraP2 interpolated the bands from 15238 irreducible k-points. The sums over the Fermi surface are at 300 K, without spin–orbit coupling. The plasma frequency is Drude's, unscreened. All electrons are taken to have one mean free path λ, which isn't calculated. Correlations that make electrons heavier are left out."], "structure": {"cell": {"a": 12.265, "b": 4.113, "c": 7.407, "beta": 116.55}, "sites": [["Sr", "4i", 0.3796, 0, 0.2248], ["Pd", "2a", 0, 0, 0], ["Pd", "4i", 0.0966, 0, 0.435], ["In", "4i", 0.3361, 0, 0.7333]], "relaxed_in": "r²SCAN", "starting_structure": "a calculated one from the Alexandria database"}, "values": {"plasma_frequency_eV": 4.3, "rms_fermi_velocity_1e5_m_per_s": 5.6, "resistivity_times_mean_free_path_1e-16_ohm_m2": 16.3, "lowest_plasma_frequency_eV": 3.2, "highest_plasma_frequency_eV": 4.98, "resistivity_times_mean_free_path_along_best_axis_1e-16_ohm_m2": 12.6, "resistivity_times_mean_free_path_along_worst_axis_1e-16_ohm_m2": 27.2}, "ground_state": {"method": "r²SCAN", "program": "dft", "energy_above_hull_meV_per_atom": 109, "magnetic_order": "none"}, "notes_on_the_results": {"notes": ["The plasma frequency is 4.98 eV at 21° from the normal to the ab plane, 4.50 along b and 3.20 at 2° from [10−1], with a root mean square of 4.30. On their own k-mesh, these sums have 0.54 states per eV and atom at the Fermi level.", "The resistivity times λ is 12.6 × 10⁻¹⁶ Ω m² at 21° from the normal to the ab plane, 14.8 along b and 27.2 at 2° from [10−1], with a harmonic mean of 16.3."]}, "run_times": {"this_property": ["r²SCAN single point with band energies, 24 runs (7 atoms, 288 k-points): from 9 s (bands at 320 k-points) to 63 s (bands at 1,693 k-points) on 16 vCPUs, summing to 13 min.", "BoltzTraP2, band interpolation and Boltzmann transport, 4 runs (7 atoms, 5 bands): from 5 s (144 irreducible k-points) to 33 s (2,658 irreducible k-points) on 4 vCPUs (AMD EPYC), summing to 52 s.", "BoltzTraP2, band interpolation and Boltzmann transport, 2 runs (7 atoms, 5 bands): 2.7 min (7,641 irreducible k-points) and 12 min (15,238 irreducible k-points) on 32 vCPUs (AMD EPYC).", "Together these used 11 vCPU-hours."]}}